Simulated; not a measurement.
{"molecule": "Nb(NtBu)(OH)", "what": "How (tert-butylimido)(hydroxo)niobium ionises, takes up an electron and breaks into ions, in the gas", "formula": "C4H10NNbO", "ligands": {"NtBu": "tert-butylimido", "OH": "hydroxo"}, "about": "Each species is calculated as one molecule in vacuum, in its lowest form found. Molecules are chosen to fill series, and some have never been made.", "series": ["The ions of M(NtBu)(OH), in the gas", "The ions of Nb(NtBu)X, in the gas", "The ions of Nb(NtBu)(OH)ₙ, in the gas", "Ions by the loss of NtBu from M(NtBu)(OH), in the gas", "Ions by the loss of NtBu from Nb(NtBu)X, in the gas", "Ions by the loss of NtBu from Nb(NtBu)(OH)ₙ, in the gas", "Ions by the loss of OH from M(NtBu)(OH), in the gas", "Ions by the loss of X from Nb(NtBu)X, in the gas", "Ions by the loss of OH from Nb(NtBu)(OH)ₙ, in the gas"], "method": {"program": "PySCF 2.15.1, with density fitting. Our own code converges most of its orbitals, by direct minimisation, moves the atoms, and does some of its sums in a faster order.", "structures": "Relaxed in ωB97X-D3(BJ) and def2-TZVP (def2-SVP on C and H past 12 atoms), with core potentials beyond Kr, and with diffuse s and p functions for an anion. Differences of its forces gave the harmonic vibrations. Hirshfeld's charges and spins rest on spherical, spin-restricted Hartree–Fock atoms in their ground configurations, with fractional fillings.", "search": "A neutral's shapes, conformers and spins were searched with the learned potential OrbMol-v2, and then with DFT. Each ion was relaxed in its likely spins, first in def2-SVP, from the neutral's structure, from forms that the potential proposed and, with up to 8 atoms, from stretched and bent ones. It's the lowest form that any start reached, even if its bonds changed. Other isomers weren't searched for, and may lie lower.", "energies": "Differences of single points on those structures, with all electrons and scalar relativity (X2C), in x2c-TZVPPall with diffuse s, p and d functions (on H, x2c-TZVPall with a diffuse s). Each electronic state is the lowest found in ωB97X-D3(BJ), and the other methods start from it. Open shells are unrestricted, and so is a singlet where that was found to lower it. The main method is ωB97M-V, whose VV10 term is added after convergence, and B2GP-PLYP is a double hybrid. Each species has the spin that is lowest in ωB97M-V, unless all three other functionals put another lower. PBE0, and r²SCAN more so, tend to spread a hole or an extra electron too widely, which makes such ions too stable. An anion counts only if it holds its electron, in ωB97M-V and at its own structure, since the energy of one that doesn't depends on the basis.", "CCSD(T)": "On BHandHLYP's determinant of the same state, in x2c-QZVPPall with diffuse s to f functions (on H, x2c-TZVPPall with diffuse s and p). The empty orbitals are cut to the natural ones with fillings over about 10⁻⁴, and MP2 adds the rest. The valence is correlated, with the outer core of groups 1 to 12 and the filled d shell of groups 13 and 14. It isn't extrapolated to a complete basis.", "shared_terms": "Every method's value includes the same spin–orbit shift, from two-component X2C with Boettger's screening, in a split-valence basis, with 30% exact and 70% non-collinear Slater exchange, whose spin part is scaled where a transition metal's spin would otherwise change. In tests that scaling itself lowered a state by up to 0.14 eV (2% of an ionisation energy), and which states had it isn't recorded. The shift can also miss much of a degenerate level's lowering, which matters most in small radicals of heavy metals. Adiabatic values and thresholds are for 0 K, with the same unscaled zero-point energies. Vertical ones have none. An affinity is positive where the anion lies below the neutral.", "neutrals_whose_search_was_refined_in_PBE0-D3(BJ)_in_dft": ["OH"]}, "checks_against_measurements": ["On 24 measured vertical ionisation energies of transition metals' compounds (d⁰ and d¹⁰ halides and oxides, metallocenes and two carbonyls), ωB97M-V is off by a mean of 0.22 eV (2.3%), which passes the limit of 5% that was set beforehand, as do its trends. It had no case like this one, so this counts as unchecked.", "On 23 measured adiabatic ionisation energies of transition metals' compounds (small oxides, carbonyls, Cp compounds and three monofluorides), ωB97M-V is off by a mean of 0.22 eV (2.9%), which passes the limit of 5% that was set beforehand, as do its trends. It had no case like this one, so this counts as unchecked.", "On 36 measured adiabatic electron affinities of transition metals' compounds (mostly oxides and carbonyls, with only two halides), ωB97M-V is off by a mean of 0.20 eV (9.8%), which passes the limit of 12% that was set beforehand, as do its trends. It had no case like this one, so this counts as unchecked.", "On 14 measured vertical detachment energies (two thirds of them of metal halides' closed-shell anions), ωB97M-V is off by a mean of 0.13 eV (2.7%), but that is too few to judge. It gave no value for 1 more. Its mean signed error is -2.0%, and its largest is 0.22 eV. Its differences between related molecules are 17% off, and 5 of the 5 that are clearly not zero have the right sign. The other methods' mean errors are PBE0-D3(BJ) 11.1% on 14, r²SCAN-D4 15.0% on 14, B2GP-PLYP-D3(BJ) 5.4% on 14, CCSD(T) 1.2% on 14.", "On 16 measured thresholds of dissociative ionisation (of halomethanes, three hydrides and three carbonyls), ωB97M-V is off by a mean of 0.25 eV (2.1%), which passes the limit of 3% that was set beforehand, as do its trends. It had no case like this one, so this counts as unchecked.", "Vertical affinities and the other thresholds have no check of their own."], "check_of_the_search": "120 of these molecules, of up to 25 atoms, were drawn at random and calculated again from other starts, with twice the search. Of 63 main-group ones, 59 kept their ionisation energies and adiabatic affinity within 0.05 eV (about 0.5% of an ionisation energy), and in 1 a value changed by over 0.2 eV or only one search found the ion. Of 57 with a transition metal, 54 kept their ionisation energies and adiabatic affinity within 0.05 eV (about 0.5% of an ionisation energy), and in none a value changed by over 0.2 eV or only one search found the ion.", "check_in_a_second_code": "Psi4 1.11 repeated ωB97M-V's single points for 56 small molecules drawn at random, from its own first guess and with no search for the electronic state. Of 99 adiabatic ionisation energies and affinities, 88 agree within 0.02 eV (about 0.2% of an ionisation energy, or 1% of an affinity), and 9 differ by over 0.1 eV. In 8 of those Psi4's total energies are the higher, as they would be if it stopped in a higher state. The median difference is 0.3 meV. ", "doubts": ["Some of these results are doubtful; see the notes after them."], "ionisation": {"vertical_ionisation_energy": {"eV": {"ωB97M-V": 6.52, "PBE0-D3(BJ)": 6.53, "r²SCAN-D4": 6.48, "B2GP-PLYP-D3(BJ)": 6.45, "CCSD(T)": 6.46}, "agreement": "They agree on its sign, and span 0.08 eV (1% of ωB97M-V's).", "of_which_eV": {"spin–orbit": 0.01}}, "adiabatic_ionisation_energy": {"eV": {"ωB97M-V": 6.27, "PBE0-D3(BJ)": 6.24, "r²SCAN-D4": 6.22, "B2GP-PLYP-D3(BJ)": 6.13, "CCSD(T)": 6.22}, "agreement": "They agree on its sign, and span 0.14 eV (2% of ωB97M-V's).", "of_which_eV": {"zero-point": 0.04, "spin–orbit": 0.01}}, "the_ion's_relaxation_from_the_neutral's_structure_in_ωB97M-V_eV": -0.29, "the_orbital_that_is_emptied_in_ωB97M-V": {"percent_on": {"Nb 4d": 81, "O 2p": 6, "N 2p": 5, "beyond the free atoms' filled and partly filled shells": 8}, "rms_radius_Å": 1.4, "without_that_electron_it_is_a": "doublet"}}, "attachment": {"vertical_electron_affinity": {"eV": {"ωB97M-V": 0.75, "PBE0-D3(BJ)": 0.6, "r²SCAN-D4": 0.58, "B2GP-PLYP-D3(BJ)": 0.59, "CCSD(T)": 0.82}, "agreement": "They agree on its sign, and span 0.24 eV (32% of ωB97M-V's).", "of_which_eV": {"spin–orbit": 0.02}}, "adiabatic_electron_affinity": {"eV": {"ωB97M-V": 0.87, "PBE0-D3(BJ)": 0.88, "r²SCAN-D4": 0.86, "B2GP-PLYP-D3(BJ)": 0.75, "CCSD(T)": 0.9}, "agreement": "They agree on its sign, and span 0.15 eV (17% of ωB97M-V's).", "of_which_eV": {"zero-point": 0.06, "spin–orbit": -0.01}}, "anion's_vertical_detachment_energy": {"eV": {"ωB97M-V": 1.13, "PBE0-D3(BJ)": 1.17, "r²SCAN-D4": 1.13, "B2GP-PLYP-D3(BJ)": 1.0, "CCSD(T)": 1.11}, "agreement": "They agree on its sign, and span 0.17 eV (15% of ωB97M-V's).", "of_which_eV": {"spin–orbit": -0.02}}, "the_ion's_relaxation_from_the_neutral's_structure_in_ωB97M-V_eV": -0.09, "the_extra_electron's_orbital_in_the_relaxed_anion_in_ωB97M-V": {"percent_on": {"Nb 4d": 75, "Nb 5s": 13, "beyond the free atoms' filled and partly filled shells": 7}, "rms_radius_Å": 1.6, "without_that_electron_it_is_a": "triplet"}}, "breaking": {"a_threshold_is": "The least energy that an electron has to bring, for two parts at rest in their lowest forms. An ion can appear later than that, since no barrier or rate of breaking is calculated, and attachment happens only at the molecule's resonances, which aren't calculated either. A negative threshold means that the step gives out energy. To break a bond into neutrals or an ion pair, an electron usually has to excite the molecule first, which can take several eV more than the energy given. Only the breaks that are listed were calculated, and another, such as one within a ligand or the loss of H2 or HX, may need less.", "breaks": [{"parts": [{"species": "Nb(OH)", "name": "hydroxoniobium", "spins": {"Nb(OH)": "quintet", "Nb(OH)⁺": "quartet", "Nb(OH)⁻": "quartet"}, "in_ωB97M-V_eV": {"adiabatic ionisation energy": 6.47, "adiabatic electron affinity": 0.74}}, {"species": "NtBu", "name": "tert-butylnitrene", "spins": {"NtBu": "triplet", "NtBu⁺": "doublet", "NtBu⁻": "doublet"}, "in_ωB97M-V_eV": {"adiabatic ionisation energy, to NtBu⁺ (rearranged)": 6.0, "adiabatic electron affinity": 0.28}, "notes": ["NtBu⁺ has 1 stretched or broken C–C bond (2.60 Å) and 1 new C–N contact at a bonding distance (1.42 Å)."]}], "thresholds": [{"bond dissociation energy at 0 K": "Nb(NtBu)(OH) → Nb(OH) + NtBu", "eV": {"ωB97M-V": 5.22, "PBE0-D3(BJ)": 5.14, "r²SCAN-D4": 5.17, "B2GP-PLYP-D3(BJ)": 5.71, "CCSD(T)": 5.64}, "agreement": "They agree on its sign, and span 0.57 eV (11% of ωB97M-V's).", "of_which_eV": {"zero-point": -0.12, "spin–orbit": 0.01}}, {"dissociative ionisation": "e⁻ + Nb(NtBu)(OH) → Nb(OH)⁺ + NtBu + 2 e⁻", "eV": {"ωB97M-V": 11.69, "PBE0-D3(BJ)": 11.75, "r²SCAN-D4": 11.83, "B2GP-PLYP-D3(BJ)": 12.14, "CCSD(T)": 12.12}, "agreement": "They agree on its sign, and span 0.45 eV (4% of ωB97M-V's).", "of_which_eV": {"zero-point": -0.1, "spin–orbit": 0.01}, "dissociation_energy_of_Nb(NtBu)(OH)⁺_into_these_in_ωB97M-V_eV": 5.42}, {"dissociative ionisation": "e⁻ + Nb(NtBu)(OH) → Nb(OH) + NtBu⁺ (rearranged) + 2 e⁻", "eV": {"ωB97M-V": 11.22, "PBE0-D3(BJ)": 11.07, "r²SCAN-D4": 11.08, "B2GP-PLYP-D3(BJ)": 11.71, "CCSD(T)": 11.79}, "agreement": "They agree on its sign, and span 0.72 eV (6% of ωB97M-V's).", "of_which_eV": {"zero-point": -0.12, "spin–orbit": 0.01}, "dissociation_energy_of_Nb(NtBu)(OH)⁺_into_these_in_ωB97M-V_eV": 4.95}, {"dissociative attachment": "e⁻ + Nb(NtBu)(OH) → Nb(OH)⁻ + NtBu", "eV": {"ωB97M-V": 4.48, "PBE0-D3(BJ)": 4.6, "r²SCAN-D4": 4.66, "B2GP-PLYP-D3(BJ)": 5.04, "CCSD(T)": 4.77}, "agreement": "They agree on its sign, and span 0.56 eV (12% of ωB97M-V's).", "of_which_eV": {"zero-point": -0.13, "spin–orbit": 0.01}, "dissociation_energy_of_Nb(NtBu)(OH)⁻_into_these_in_ωB97M-V_eV": 5.35}, {"dissociative attachment": "e⁻ + Nb(NtBu)(OH) → Nb(OH) + NtBu⁻", "eV": {"ωB97M-V": 4.94, "PBE0-D3(BJ)": 4.94, "r²SCAN-D4": 4.89, "B2GP-PLYP-D3(BJ)": 5.47, "CCSD(T)": 5.32}, "agreement": "They agree on its sign, and span 0.58 eV (12% of ωB97M-V's).", "of_which_eV": {"zero-point": -0.2, "spin–orbit": 0.01}, "dissociation_energy_of_Nb(NtBu)(OH)⁻_into_these_in_ωB97M-V_eV": 5.81}, {"ion pair": "e⁻ + Nb(NtBu)(OH) → Nb(OH)⁻ + NtBu⁺ (rearranged) + e⁻", "eV": {"ωB97M-V": 10.48, "PBE0-D3(BJ)": 10.52, "r²SCAN-D4": 10.56, "B2GP-PLYP-D3(BJ)": 11.04, "CCSD(T)": 10.92}, "agreement": "They agree on its sign, and span 0.56 eV (5% of ωB97M-V's).", "of_which_eV": {"zero-point": -0.13, "spin–orbit": 0.01}}]}, {"parts": [{"species": "Nb(NtBu)", "name": "(tert-butylimido)niobium", "spins": {"Nb(NtBu)": "quartet", "Nb(NtBu)⁺": "triplet", "Nb(NtBu)⁻": "triplet"}, "in_ωB97M-V_eV": {"adiabatic ionisation energy": 6.26, "adiabatic electron affinity": 0.93}}, {"species": "OH", "name": "hydroxyl radical", "spins": {"OH": "doublet", "OH⁺": "triplet", "OH⁻": "singlet"}, "in_ωB97M-V_eV": {"adiabatic ionisation energy": 12.98, "adiabatic electron affinity": 1.7}}], "thresholds": [{"bond dissociation energy at 0 K": "Nb(NtBu)(OH) → Nb(NtBu) + OH", "eV": {"ωB97M-V": 4.88, "PBE0-D3(BJ)": 4.64, "r²SCAN-D4": 4.74, "B2GP-PLYP-D3(BJ)": 4.89, "CCSD(T)": 4.89}, "agreement": "They agree on its sign, and span 0.25 eV (5% of ωB97M-V's).", "of_which_eV": {"zero-point": -0.11, "spin–orbit": 0.01}}, {"dissociative ionisation": "e⁻ + Nb(NtBu)(OH) → Nb(NtBu)⁺ + OH + 2 e⁻", "eV": {"ωB97M-V": 11.14, "PBE0-D3(BJ)": 11.12, "r²SCAN-D4": 11.21, "B2GP-PLYP-D3(BJ)": 11.28, "CCSD(T)": 11.36}, "agreement": "They agree on its sign, and span 0.24 eV (2% of ωB97M-V's).", "of_which_eV": {"zero-point": -0.1, "spin–orbit": 0.01}, "dissociation_energy_of_Nb(NtBu)(OH)⁺_into_these_in_ωB97M-V_eV": 4.87}, {"dissociative ionisation": "e⁻ + Nb(NtBu)(OH) → Nb(NtBu) + OH⁺ + 2 e⁻", "eV": {"ωB97M-V": 17.85, "PBE0-D3(BJ)": 17.59, "r²SCAN-D4": 17.73, "B2GP-PLYP-D3(BJ)": 17.82, "CCSD(T)": 17.81}, "agreement": "They agree on its sign, and span 0.26 eV (1% of ωB97M-V's).", "of_which_eV": {"zero-point": -0.15, "spin–orbit": 0.01}, "dissociation_energy_of_Nb(NtBu)(OH)⁺_into_these_in_ωB97M-V_eV": 11.58}, {"dissociative attachment": "e⁻ + Nb(NtBu)(OH) → Nb(NtBu)⁻ + OH", "eV": {"ωB97M-V": 3.95, "PBE0-D3(BJ)": 3.93, "r²SCAN-D4": 4.04, "B2GP-PLYP-D3(BJ)": 4.13, "CCSD(T)": 3.84}, "agreement": "They agree on its sign, and span 0.29 eV (7% of ωB97M-V's).", "of_which_eV": {"zero-point": -0.14, "spin–orbit": 0.01}, "dissociation_energy_of_Nb(NtBu)(OH)⁻_into_these_in_ωB97M-V_eV": 4.82}, {"dissociative attachment": "e⁻ + Nb(NtBu)(OH) → Nb(NtBu) + OH⁻", "eV": {"ωB97M-V": 3.17, "PBE0-D3(BJ)": 3.06, "r²SCAN-D4": 3.12, "B2GP-PLYP-D3(BJ)": 3.15, "CCSD(T)": 3.11}, "agreement": "They agree on its sign, and span 0.11 eV (3% of ωB97M-V's).", "of_which_eV": {"zero-point": -0.11, "spin–orbit": 0.01}, "dissociation_energy_of_Nb(NtBu)(OH)⁻_into_these_in_ωB97M-V_eV": 4.05}, {"ion pair": "e⁻ + Nb(NtBu)(OH) → Nb(NtBu)⁺ + OH⁻ + e⁻", "eV": {"ωB97M-V": 9.43, "PBE0-D3(BJ)": 9.54, "r²SCAN-D4": 9.6, "B2GP-PLYP-D3(BJ)": 9.54, "CCSD(T)": 9.58}, "agreement": "They agree on its sign, and span 0.17 eV (2% of ωB97M-V's).", "of_which_eV": {"zero-point": -0.1, "spin–orbit": 0.01}}]}], "notes": ["In ωB97M-V the lowest dissociative ionisation here is e⁻ + Nb(NtBu)(OH) → Nb(NtBu)⁺ + OH + 2 e⁻, at 11.14 eV. Another is lower in PBE0-D3(BJ) and r²SCAN-D4.", "In ωB97M-V the lowest dissociative attachment here is e⁻ + Nb(NtBu)(OH) → Nb(NtBu) + OH⁻, at 3.17 eV. It's the lowest in the other methods too."]}, "structures": [{"species": "Nb(NtBu)(OH)", "spin": "triplet", "⟨S²⟩_in_ωB97M-V": 2.01, "spins_relaxed": ["singlet", "triplet"], "electronic_energies_of_other_low_spins_over_this_one_eV": {"singlet": {"ωB97M-V": 0.11, "PBE0-D3(BJ)": 0.16, "r²SCAN-D4": 0.13, "B2GP-PLYP-D3(BJ)": 0.1, "note": "This is a mixture of spins (⟨S²⟩ is 0.79 in ωB97M-V), so the pure singlet's gap may differ much."}}, "starts_relaxed": {"by the learned potential": 66, "by DFT": 6}, "in_ωB97X-D3(BJ)": {"parts": [{"part": "Nb", "count": 1, "Hirshfeld_charge_e": 0.54, "Hirshfeld_spin": 1.96}, {"part": "NtBu", "count": 1, "distances_Å": {"Nb–N": 1.746}, "Hirshfeld_charge_e": -0.3, "Hirshfeld_spin": 0.0}, {"part": "OH", "count": 1, "distances_Å": {"Nb–O": 1.919}, "Hirshfeld_charge_e": -0.24, "Hirshfeld_spin": 0.04}], "angles_degrees": {"N–Nb–O": [122]}, "zero_point_energy_eV": 3.792, "atoms_Å": "Nb 0.000 0.000 0.000; C 1.251 -3.869 -0.149; C 0.666 -2.959 0.940; C 1.663 -2.808 2.098; C -0.663 -3.532 1.453; N 0.420 -1.655 0.364; H 2.194 -3.448 -0.533; H 1.454 -4.877 0.250; H 0.547 -3.961 -0.990; H 1.250 -2.144 2.873; H 2.606 -2.370 1.735; H 1.883 -3.786 2.556; H -1.387 -3.613 0.628; H -1.091 -2.873 2.224; H -0.516 -4.533 1.891; O -0.754 1.174 1.317; H -1.040 1.242 2.229"}}, {"species": "Nb(NtBu)(OH)⁺", "spin": "doublet", "⟨S²⟩_in_ωB97M-V": 0.76, "spins_relaxed": ["doublet", "quartet"], "starts_relaxed": {"by the learned potential": 32, "by DFT": 4}, "in_ωB97X-D3(BJ)": {"parts": [{"part": "Nb", "count": 1, "Hirshfeld_charge_e": 1.08, "Hirshfeld_spin": 1.02}, {"part": "NtBu", "count": 1, "distances_Å": {"Nb–N": 1.701}, "Hirshfeld_charge_e": 0.0, "Hirshfeld_spin": -0.03}, {"part": "OH", "count": 1, "distances_Å": {"Nb–O": 1.84}, "Hirshfeld_charge_e": -0.08, "Hirshfeld_spin": 0.01}], "angles_degrees": {"N–Nb–O": [106]}, "zero_point_energy_eV": 3.832, "atoms_Å": "Nb 0.000 0.000 0.000; C 0.560 -3.895 -0.421; C 0.343 -3.022 0.821; C 1.497 -3.170 1.820; C -1.010 -3.310 1.480; N 0.326 -1.627 0.377; H 1.518 -3.658 -0.907; H 0.579 -4.954 -0.124; H -0.255 -3.756 -1.148; H 1.350 -2.515 2.692; H 2.461 -2.928 1.348; H 1.541 -4.210 2.175; H -1.834 -3.168 0.764; H -1.170 -2.655 2.351; H -1.038 -4.353 1.829; O -1.679 0.358 0.662; H -2.422 -0.040 1.134"}}, {"species": "Nb(NtBu)(OH)⁻", "spin": "quartet", "⟨S²⟩_in_ωB97M-V": 3.77, "spins_relaxed": ["doublet", "quartet"], "electronic_energies_of_other_low_spins_over_this_one_eV": {"doublet": {"ωB97M-V": -0.01, "PBE0-D3(BJ)": 0.18, "r²SCAN-D4": 0.15, "B2GP-PLYP-D3(BJ)": 0.02, "note": "This is a mixture of spins (⟨S²⟩ is 0.93 in ωB97M-V), so the pure doublet's gap may differ much."}}, "starts_relaxed": {"by the learned potential": 56, "by DFT": 6}, "in_ωB97X-D3(BJ)": {"parts": [{"part": "Nb", "count": 1, "Hirshfeld_charge_e": 0.03, "Hirshfeld_spin": 2.94}, {"part": "NtBu", "count": 1, "distances_Å": {"Nb–N": 1.82}, "Hirshfeld_charge_e": -0.65, "Hirshfeld_spin": 0.03}, {"part": "OH", "count": 1, "distances_Å": {"Nb–O": 2.008}, "Hirshfeld_charge_e": -0.37, "Hirshfeld_spin": 0.04}], "angles_degrees": {"N–Nb–O": [148]}, "zero_point_energy_eV": 3.73, "atoms_Å": "Nb 0.000 0.000 0.000; C 1.348 -3.884 -0.491; C 0.791 -3.062 0.689; C 1.846 -3.021 1.814; C -0.483 -3.749 1.221; N 0.487 -1.735 0.253; H 2.254 -3.396 -0.884; H 1.597 -4.921 -0.196; H 0.604 -3.911 -1.303; H 1.458 -2.437 2.664; H 2.755 -2.517 1.447; H 2.116 -4.034 2.169; H -1.249 -3.768 0.429; H -0.890 -3.171 2.067; H -0.290 -4.786 1.557; O -0.774 1.684 0.772; H -1.145 2.184 1.495"}}], "notes_on_the_results": {"doubts": ["ωB97M-V is 0.57 eV from CCSD(T) for e⁻ + Nb(NtBu)(OH) → Nb(OH) + NtBu⁺ (rearranged) + 2 e⁻ (and over 0.35 eV for 4 more thresholds), so the main value is unsure.", "The singlet of Nb(NtBu)(OH) lies too close to its triplet to be sure of its spin.", "The doublet of Nb(NtBu)(OH)⁻ lies too close to its quartet to be sure of its spin.", "In the reference determinant of CCSD(T), Nb(NtBu)⁻ is a mixture of spins (⟨S²⟩ is 2.29, against 2.00 for a pure triplet), which makes CCSD(T) and B2GP-PLYP-D3(BJ) less sure.", "In the reference determinant of CCSD(T), Nb(NtBu)(OH)⁻ at the neutral's structure is a mixture of spins (⟨S²⟩ is 1.09, against 0.75 for a pure doublet), which makes CCSD(T) and B2GP-PLYP-D3(BJ) less sure."]}, "run_times": ["search over shapes, conformers and spins, with the learned potential OrbMol-v2, 4 runs (3 to 17 atoms): 10 to 99 s each on 4 vCPUs (AMD EPYC).", "ωB97X-D3(BJ) relaxations of a neutral species, with its vibrations, and its single points in four functionals and with spin–orbit coupling, and its ions at that structure, its Hartree–Fock orbitals and its dipole in small fields, in PySCF, 2 runs (15 to 17 atoms): 1,396 to 1,649 s each on 8 vCPUs (AMD EPYC).", "CCSD(T) in a quadruple-zeta basis, in PySCF, 6 runs (17 atoms): 5,868 to 10,870 s each on 32 vCPUs (AMD EPYC, Intel Xeon).", "search over the ions' shapes, conformers and spins, with the learned potential OrbMol-v2, 4 runs (3 to 17 atoms): 22 to 147 s each on 4 vCPUs (AMD EPYC).", "ωB97X-D3(BJ) relaxations of a cation, with its vibrations, and its single points in four functionals and with spin–orbit coupling, in PySCF, 2 runs (15 to 17 atoms): 948 to 1,025 s each on 8 vCPUs (AMD EPYC).", "ωB97X-D3(BJ) relaxations of an anion, with its vibrations, and its single points in four functionals and with spin–orbit coupling, in PySCF, 2 runs (15 to 17 atoms): 925 to 1,774 s each on 8 vCPUs (AMD EPYC).", "ωB97X-D3(BJ) relaxations of a neutral species, with its vibrations, and its single points in four functionals and with spin–orbit coupling, and its ions at that structure, its Hartree–Fock orbitals and its dipole in small fields, in PySCF, 3 runs (2 to 14 atoms): 21 to 732 s each on 4 vCPUs (AMD EPYC).", "CCSD(T) in a quadruple-zeta basis, in PySCF, 6 runs (2 to 3 atoms): 8 to 214 s each on 4 vCPUs (AMD EPYC).", "ωB97X-D3(BJ) relaxations of a cation, with its vibrations, and its single points in four functionals and with spin–orbit coupling, in PySCF, 3 runs (2 to 14 atoms): 16 to 588 s each on 4 vCPUs (AMD EPYC).", "ωB97X-D3(BJ) relaxations of an anion, with its vibrations, and its single points in four functionals and with spin–orbit coupling, in PySCF, 3 runs (2 to 14 atoms): 16 to 656 s each on 4 vCPUs (AMD EPYC).", "CCSD(T) in a quadruple-zeta basis, in PySCF, 6 runs (14 atoms): 559 to 909 s each on 8 vCPUs (AMD EPYC, Intel Xeon).", "CCSD(T) in a quadruple-zeta basis, in PySCF, 6 runs (15 atoms): 3,268 to 6,071 s each on 16 vCPUs (AMD EPYC, Intel Xeon)."]}